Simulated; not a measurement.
{"formula": "Sc2RhCuGa4", "space_group": "Amm2", "property": "electric field gradients and quadrupole couplings", "method": {"name": "r²SCAN", "program": "dft", "known_error": "In our tests on 74 crystals, 83 quadrupole couplings of various elements lay typically 10% from the measured ones, and within 25% four times in five, though small ones can be far off."}, "notes": ["The gradients are for atoms at rest. Vzz is the tensor's principal value of largest size. A coupling is the size of eQVzz/h, for the isotope's tabulated quadrupole moment Q (Stone, IAEA, INDC(NDS)-0833, 2021). A site's number counts its element's sites in the structure's order."], "caution": "Some of these results are doubtful; see the notes after them.", "values": {"sites": {"Sc1": {"Vzz_1e21_V_per_m2": -3.28, "asymmetry": 0.84, "isotope": "45Sc", "quadrupole_coupling_size_MHz": 17.5, "highest_NQR_line_MHz": 3.46}, "Sc2": {"Vzz_1e21_V_per_m2": -0.63, "asymmetry": 1.0, "isotope": "45Sc", "quadrupole_coupling_size_MHz": 3.34, "highest_NQR_line_MHz": 0.639}, "Rh": {"Vzz_1e21_V_per_m2": 4.3, "asymmetry": 0.23}, "Cu": {"Vzz_1e21_V_per_m2": 2.72, "asymmetry": 0.25, "Vzz_axis": "along a", "isotope": "63Cu", "quadrupole_coupling_size_MHz": 14.5, "highest_NQR_line_MHz": 7.3}, "Ga1": {"Vzz_1e21_V_per_m2": 6.43, "asymmetry": 0.47, "isotope": "69Ga", "quadrupole_coupling_size_MHz": 26.6, "highest_NQR_line_MHz": 13.8}, "Ga2": {"Vzz_1e21_V_per_m2": -3.48, "asymmetry": 0.88, "isotope": "69Ga", "quadrupole_coupling_size_MHz": 14.4, "highest_NQR_line_MHz": 8.06}}}, "structure": {"cell": {"a": 6.494, "b": 4.118, "c": 9.677}, "sites": [["Sc", "2a", 0, 0, 0], ["Sc", "2b", 0.5, 0, 0.1598], ["Rh", "2a", 0, 0, 0.2842], ["Cu", "2b", 0.5, 0, 0.8738], ["Ga", "4c", 0.2032, 0, 0.7106], ["Ga", "4c", 0.3043, 0, 0.4472]], "relaxed_in": "r²SCAN", "starting_structure": "a calculated one from the Open Quantum Materials Database"}, "ground_state": {"method": "r²SCAN", "program": "dft", "energy_above_hull_meV_per_atom": 1, "magnetic_order": "none"}, "notes_on_the_results": {"notes": ["By Löwdin's projections, Cu's d orbitals hold 9.66 electrons, and dxy + dx²−y² − (dxz + dyz)/2 − dz² is 0.00, with z along the axis of Vzz. These counts move charge from anions to cations, so they compare only between sites with like neighbours, and to about 0.03 electron. A positive imbalance makes Vzz more positive, but uneven p orbitals, which aren't counted, often outweigh it.", "At Sc1, Sc2, Rh, Ga1 and Ga2, a coarser mesh of k-points may change the gradient by up to a quarter, or by 0.04 × 10²¹ V/m² where it is small.", "Where the asymmetry is near 1, Vzz's sign and axis say little."]}, "run_times": {"this_property": ["r²SCAN single point with electric field gradients, 2 runs (8 atoms): 19 s (1,536 k-points) and 44 s (3,240 k-points) on 16 vCPUs (AMD EPYC).", "r²SCAN single point (8 atoms, 750 k-points): 67 s on 4 vCPUs (AMD EPYC).", "Together these used 21 vCPU-minutes."]}}